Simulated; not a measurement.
{"formula": "WNi12Sn3", "space_group": "P4/mmm", "property": "relaxed structure and formation energy", "method": {"name": "r²SCAN", "program": "dft", "known_error": "On alloys and other crystals with few anions or none in our tests, it missed measured formation enthalpies by 0.05 eV per atom and volumes by 1.5% on average. Its competing phases and elements may have used any of our builds. Put on one zero, their energies agreed within 0.13 meV per atom in nine of ten, but about one magnetic run in fifty ended in another state."}, "notes": ["A learned potential took the relaxation's first steps, and DFT finished it. No distortion of lower symmetry was looked for, except any that an order of spins or orbitals brings, so the crystal may be unstable against one.", "The values with spin–orbit coupling rest on a further run, with no atom moved. All the others leave it out.", "The hull is built from a list of measured and predicted phases of these elements, in the same method. Most of those were relaxed by a learned potential and then loosely by DFT, which in a few left the potential's cell as it was.", "In our tests the cohesive energies of 22 transition metals missed by 0.4 eV per atom on average, and a compound carries its elements' errors in proportion.", "The states at the Fermi level are averaged over about 0.1 eV.", "A label such as Ni1 counts that element's sites, in the structure's order.", "The formation energy is relative to bcc W, ferromagnetic fcc Ni and grey Sn.", "Our list of phases has no other structure of this formula, so none was compared.", "r²SCAN puts grey tin, the reference for Sn, about 0.1 eV per atom too far below white tin, the metal (against the real difference in Mehl et al., arXiv:2010.07168). So a metal's formation energy can be about 0.1 eV too high for each Sn atom, as our fit to measured intermetallics also finds, with a wide scatter. That changes its energy above the hull only where elemental Sn is a competing phase."], "structure": {"cell": {"a": 3.671, "c": 14.625}, "sites": [["W", "1a", 0, 0, 0], ["Ni", "1c", 0.5, 0.5, 0], ["Ni", "1d", 0.5, 0.5, 0.5], ["Ni", "2h", 0.5, 0.5, 0.244], ["Ni", "4i", 0, 0.5, 0.1163], ["Ni", "4i", 0, 0.5, 0.373], ["Sn", "1b", 0, 0, 0.5], ["Sn", "2g", 0, 0, 0.2488]], "relaxed_in": "r²SCAN", "before_relaxation": {"source": "a calculated one from the Alexandria database", "space_group": "P4/mmm", "cell": {"a": 3.715, "c": 14.8}, "sites": [["W", "1a", 0, 0, 0], ["Ni", "1c", 0.5, 0.5, 0], ["Ni", "1d", 0.5, 0.5, 0.5], ["Ni", "2h", 0.5, 0.5, 0.2439], ["Ni", "4i", 0, 0.5, 0.1162], ["Ni", "4i", 0, 0.5, 0.373], ["Sn", "1b", 0, 0, 0.5], ["Sn", "2g", 0, 0, 0.2489]]}}, "values": {"formation_energy_eV_per_atom": -0.096, "energy_above_hull_meV_per_atom": 24, "cohesive_energy_eV_per_atom": 4.7, "band_gap_eV": 0.0, "states_at_fermi_level_per_eV_per_atom": 0.66, "unenhanced_sommerfeld_coefficient_mJ_per_K2_per_mol_of_atoms": 1.56, "density_g_per_cm3": 10.48, "volume_Å3_per_atom": 12.32, "magnetic_order": "none", "formation_energy_with_spin_orbit_eV_per_atom": -0.095, "band_gap_with_spin_orbit_eV": 0.0, "states_at_fermi_level_with_spin_orbit_per_eV_per_atom": 0.64, "dimensions_of_bonding": 3, "is_polar": false, "nearest_neighbours_Å": {"Ni–Ni": 2.5, "W–Ni": 2.5, "Ni–Sn": 2.58}, "neighbours": {"W": "12 Ni (8 at 2.50 and 4 at 2.60 Å) [cuboctahedron]", "Ni1": "8 Ni at 2.50 Å and 4 W at 2.60 Å [cuboctahedron]", "Ni2, Ni3 and Ni5": "4 Sn at 2.58 to 2.61 Å and 8 Ni at 2.60 to 2.63 Å [cuboctahedron]", "Ni4": "2 W at 2.50 Å, 8 Ni (2 at 2.50, 4 at 2.60 and 2 at 2.62 Å) and 2 Sn at 2.67 Å [cuboctahedron]", "Sn1 and Sn2": "12 Ni at 2.58 to 2.67 Å [cuboctahedron]"}, "shortest_distances_of_other_pairs_Å": {"W–Sn": 3.64, "W–W": 3.67, "Sn–Sn": 3.67}, "lowest_mixture_of_other_formulas": [{"formula": "Ni3Sn2", "space_group": "Pnma", "share_of_atoms": 0.469, "formation_energy_eV_per_atom": -0.215, "structure_is_from": "the Materials Project"}, {"formula": "WNi4", "space_group": "I4/m", "share_of_atoms": 0.312, "formation_energy_eV_per_atom": -0.061, "structure_is_from": "the Materials Project"}, {"formula": "Ni", "share_of_atoms": 0.219}], "energy_above_that_mixture_meV_per_atom": 24}, "notes_on_the_results": {"notes": ["No lower state came from starting with parallel or opposed spins."]}, "run_times": {"relaxation_and_ground_state": ["The learned potential PET-OMat, first guess at the structure, which DFT may not use (16 atoms): 12 s on 4 vCPUs (Intel Xeon).", "r²SCAN single point, 9 runs (16 atoms): from 7 s (196 k-points, light settings) to 89 s (196 k-points, spin-polarised, light settings) on 4 vCPUs, summing to 6.0 min.", "r²SCAN single point, 2 runs (16 atoms): 19 s (196 k-points, spin-polarised, light settings) and 62 s (1,014 k-points) on 16 vCPUs (Intel Xeon).", "r²SCAN relaxation (16 atoms, 196 k-points, 6 steps): 15 s on 16 vCPUs (Intel Xeon).", "r²SCAN single point with band energies (16 atoms, 256 k-points, bands at 123 k-points): 17 s on 16 vCPUs (Intel Xeon).", "r²SCAN single point with density of states (16 atoms, 98 k-points, 784-point k-mesh for the density of states): 14 s on 16 vCPUs (Intel Xeon).", "r²SCAN+SOC single point with density of states (16 atoms, 98 k-points, 784-point k-mesh for the density of states): 31 s on 16 vCPUs (AMD EPYC).", "Together these used 67 vCPU-minutes."]}}